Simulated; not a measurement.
{"formula": "RaAgF4", "space_group": "I4/mcm", "property": "magnetic ordering temperature, exchange couplings and magnons", "method": {"name": "r²SCAN fit to collinear orders' energies, with a classical Monte Carlo", "program": "The DFT code and UppASD 6.0.2", "known_error": "Our tests had too few crystals with such spins to give its error."}, "notes": ["The couplings are from the energies of collinear orders, with the relaxed crystal held. 14 runs were made, in cells of up to 24 atoms. The k-meshes have 18 to 36 points.", "The magnons are from linear spin-wave theory without anisotropy.", "The Curie–Weiss temperature is much rougher than an ordering temperature, and can have the wrong sign where couplings compete.", "A coupling's neighbours are the number of such pairs that an atom of its first site has, on average.", "With the same couplings, quantum spins S would have mean-field and Curie–Weiss temperatures (S + 1)/S times as large as these classical ones.", "The values leave out spin–orbit coupling.", "The remaining notes are on the crystal's structure and ground state.", "Nearly all the compounds of Ra from which the hull is built are copies of like elements' compounds, so a missing competing phase is likelier than usual.", "r²SCAN can choose the wrong magnetic order, or give one to a crystal that really has none."], "caution": "Some of these results are doubtful; see the notes after them.", "values": {"neel_temperature_K": 3.6, "mean_field_temperature_K": 5.4, "curie_weiss_temperature_K": -8.0, "model_keeps_the_order": true, "magnon_bandwidth_meV": 4.4, "fastest_magnon_speed_km_per_s": 3.1, "slowest_magnon_speed_km_per_s": 1.1, "mean_spins_with_what_they_induce_μB": {"Ag": 1.0}, "chief_couplings": [{"pair": "Ag–Ag", "distance_Å": 4.41, "neighbours": 4, "spins": "parallel", "J_meV": 0.06}, {"pair": "Ag–Ag", "distance_Å": 5.82, "neighbours": 2, "spins": "opposed", "J_meV": 0.0}, {"pair": "Ag–Ag", "distance_Å": 6.24, "neighbours": 4, "spins": "parallel", "J_meV": -0.14}, {"pair": "Ag–Ag", "distance_Å": 7.3, "neighbours": 4, "spins": "opposed", "J_meV": -0.3}, {"pair": "Ag–Ag", "distance_Å": 7.3, "neighbours": 4, "spins": "opposed", "J_meV": -0.14}, {"pair": "Ag–Ag", "distance_Å": 8.53, "neighbours": 8, "spins": "opposed", "J_meV": 0.0}, {"pair": "Ag–Ag", "distance_Å": 8.83, "neighbours": 2, "spins": "parallel", "J_meV": 0.0}]}, "structure": {"cell": {"a": 6.242, "c": 11.637}, "sites": [["Ag", "4d", 0, 0.5, 0], ["Ra", "4a", 0, 0, 0.25], ["F", "16l", 0.1713, 0.6713, 0.1234]], "relaxed_in": "r²SCAN", "starting_structure": "a guess, made by putting other elements into another crystal's structure, with its cell estimated from like compounds, by learned potentials and a fit to DFT's volumes"}, "ground_state": {"method": "r²SCAN", "program": "dft", "energy_above_hull_meV_per_atom": 8, "magnetic_order": "antiferromagnetic"}, "notes_on_the_results": {"notes": ["They are fitted to E = −Σ J e·e over pairs of unit vectors, so a positive J favours parallel spins. There are 7 couplings, out to 8.8 Å, which take in those of longer bonds. The fit has no separate term for one bond within that reach, at 8.83 Å, so its coupling is either missing or taken in by others. The fit misses the energies by 0.00 meV per spin, where those energies span 2.0 meV per spin. Divalent silver is like divalent copper, for which KCuF₃ came out over four times too warm, and it has hardly been tested here.", "All of one atom's couplings add up to: Ag +1.39 meV. In such a sum each counts as positive where it favours this order. In the model, parallel spins lie 1.7 meV per spin above this order, with the structure held.", "In the model this order is stable against every small turn, so no spiral, canting or other order lies lower.", "Couplings that oppose this order cancel 30% of those that favour it. The Monte Carlo's figure is sensitive to errors in that share.", "The remaining notes are on the crystal's structure and ground state.", "Without a U, the gap in r²SCAN of a compound with moments on an open d shell can be several times too narrow."]}, "run_times": {"this_property": ["r²SCAN single point, 11 runs (spin-polarised): from 34 s (12 atoms, 36 k-points) to 2.9 min (24 atoms, 36 k-points) on 4 vCPUs (Intel Xeon), summing to 17 min.", "r²SCAN single point, 3 runs (24 atoms, 25 k-points, spin-polarised): 30 to 45 s each on 16 vCPUs (Intel Xeon), summing to 1.8 min.", "UppASD, classical Heisenberg Monte Carlo temperature scan with the model's ground state and spin waves (4 spins and 56 couplings per cell, supercells of some thousands of spins): 20 s on 16 vCPUs (AMD EPYC).", "Together these used 1.7 vCPU-hours."]}}